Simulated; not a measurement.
{"formula": "WMoTeSe3", "space_group": "P3m1", "property": "spontaneous polarisation and its reversal", "method": {"name": "r²SCAN+rVV10, with a search for a non-polar structure from which the Berry phase could be followed, at 0 K", "program": "The DFT code, with our own scripts for that search", "known_error": "The search can miss a real ferroelectric, as in our tests it did NaNO₂, which reverses by turning its groups."}, "notes": ["The values leave out spin–orbit coupling.", "The remaining notes are on the crystal's structure and ground state.", "Without spin–orbit coupling, a narrow gap in r²SCAN+rVV10 of a compound of Sb, Te, Hg or Tl can be too wide as well as too narrow."], "structure": {"cell": {"a": 3.356, "c": 26.832}, "sites": [["W", "1a", 0, 0, 0], ["W", "1b", "1/3", "2/3", 0.2432], ["Mo", "1a", 0, 0, 0.4859], ["Mo", "1b", "1/3", "2/3", 0.7425], ["Te", "1a", 0, 0, 0.6729], ["Te", "1a", 0, 0, 0.8121], ["Se", "1a", 0, 0, 0.1819], ["Se", "1a", 0, 0, 0.3045], ["Se", "1b", "1/3", "2/3", 0.0613], ["Se", "1b", "1/3", "2/3", 0.4248], ["Se", "1b", "1/3", "2/3", 0.5471], ["Se", "1b", "1/3", "2/3", 0.9386]], "relaxed_in": "r²SCAN+rVV10", "starting_structure": "a calculated one from the Alexandria database"}, "values": {"spontaneous_polarisation_μC_per_cm2": null, "switching_barrier_upper_bound_meV_per_atom": null, "polar_well_depth_upper_bound_meV_per_atom": null, "ideal_switching_field_upper_bound_MV_per_cm": null}, "ground_state": {"method": "r²SCAN+rVV10", "program": "dft", "energy_above_hull_meV_per_atom": 26, "magnetic_order": "none"}, "notes_on_the_results": {"notes": ["No polarisation is given. It would be the change from a non-polar structure that lies halfway between the crystal and a copy with its whole polarisation reversed. No such structure was found in the crystal's own cell that the atoms could reach by moving directly, without colliding. A non-polar structure that leads to no such copy may still lie nearby. Each atom is taken straight to a nearby place of its kind in the reversed copy, so routes on which a group turns far, and most on which layers slide, aren't tried."]}}